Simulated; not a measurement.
{"formula": "Cs2Sr2PuO6", "space_group": "C2/m", "property": "Bader charges", "method": {"name": "r²SCAN+U (U = 1 eV on Pu), with Bader's analysis of the density", "program": "our DFT code", "known_error": "In our tests on over 100 crystals, our DFT code's and VASP's mean charges of an element differed by 0.01 e in the median, and by about 0.3 e at most, in perchlorates, where our DFT code's match a calculation with all the electrons."}, "notes": ["A Bader charge is not an oxidation state: in a salt it's usually smaller, and in an alloy it also counts how the atoms share the space.", "Our own script averages the atoms' charges, and gives any maximum of the density on a bond between two like atoms of a non-metal or metalloid to those atoms.", "The values leave out spin–orbit coupling.", "The remaining notes are on the crystal's structure and ground state.", "r²SCAN+U can choose the wrong magnetic order, or give one to a crystal that really has none."], "caution": "The crystal's structure or ground state is in some doubt; see the notes after the results.", "values": {"mean_charges_e": {"Cs": 0.83, "Sr": 1.59, "Pu": 2.6, "O": -1.24}, "mean_basin_volumes_Å3": {"Cs": 34.4, "Sr": 17.7, "Pu": 14.2, "O": 17.5}}, "structure": {"cell": {"a": 6.344, "b": 10.733, "c": 7.215, "beta": 106.95}, "sites": [["Cs", "4g", 0, 0.1702, 0], ["Sr", "4h", 0, 0.3367, 0.5], ["Pu", "2c", 0, 0, 0.5], ["O", "4i", 0.2206, 0, 0.3332], ["O", "8j", 0.1907, 0.1437, 0.6598]], "relaxed_in": "r²SCAN+U (U = 1 eV on Pu)", "starting_structure": "a calculated one from the Alexandria database"}, "ground_state": {"method": "r²SCAN+U", "program": "our DFT code", "energy_above_hull_meV_per_atom": 32, "magnetic_order": "ferromagnetic", "kind_of_order_is_decided_in_this_method": false}, "notes_on_the_results": {"notes": ["The basins leave out 5% of the cell, where the density is under 0.001 electrons per bohr³.", "The remaining notes are on the crystal's structure and ground state.", "The ground state's moments on plutonium are the spins alone, without the orbital moments that spin–orbit coupling brings. The real moments on plutonium, and their order, may be quite different, or they may vanish.", "The magnetic order is undecided, since the lowest states are too close to rank with confidence."]}, "run_times": {"this_property": ["Our DFT code, r²SCAN+U single point with Bader charges (11 atoms, 192 k-points, spin-polarised): 65 s on 16 vCPUs (Intel Xeon)."]}}